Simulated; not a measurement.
{"formula": "SrSnTeO6", "space_group": "P312", "property": "point defect", "of": {"defect": "Al on Sn's site"}, "method": {"name": "HSE06 supercell at one k-point, with the atoms held where r²SCAN left them after a search in PBEsol, and corrected for its size", "program": "VASP 6.6.1, with our DFT code for the band gap and the permittivities, and pydefect 0.10.1 for the correction", "known_error": "Only two deep acceptors' levels were checked, which were 0.06 and 0.13 eV deeper than measured; it binds localised holes less deeply than our study in r²SCAN, by up to 2 eV in the widest gaps."}, "notes": ["Charges from +3 to −1 were calculated, in a supercell of 72 atoms whose images lie 10.6 Å apart. There, at one mean-value k-point, away from Γ, VASP relaxed 18 defect structures with PBEsol, and then, with r²SCAN, the best at each charge that the defect held. A relaxation stops, often at its first step in the second functional, once it is predicted to gain under 4 meV more in the first or 8 meV in the second, and that gain is counted. One that runs out of steps may have up to 50 meV left. The size correction (after Kumagai and Oba) uses a static permittivity of 7.1 to 9.5 by axis.", "Only the nearest neighbours are listed, so longer bonds may be left out.", "The remaining notes are on the crystal's structure and ground state.", "The gap in r²SCAN is typically 20 to 30% too narrow, by our tests."], "caution": "Some of these results are doubtful; see the notes after them.", "structure": {"cell": {"a": 5.319, "c": 5.368}, "sites": [["Sr", "1a", 0, 0, 0], ["Sn", "1d", "1/3", "2/3", 0.5], ["Te", "1f", "2/3", "1/3", 0.5], ["O", "6l", 0.3847, 0.0186, 0.705]], "relaxed_in": "r²SCAN", "starting_structure": "a calculated one, made by putting other elements into a structure from the Materials Project or the Crystallography Open Database and relaxing it with the learned potential PET-OMat"}, "values": {"host_band_gap_eV": 4.59, "stable_charges": [0, -1], "further_charges_may_be_stable": true, "transition_levels": [{"charges": "0/-1", "above_valence_band_eV": 1.25, "below_conduction_band_eV": 3.34}]}, "ground_state": {"method": "r²SCAN", "program": "our DFT code", "energy_above_hull_meV_per_atom": 0, "magnetic_order": "none"}, "notes_on_the_results": {"notes": ["VASP then ran HSE06 on two of the defect's structures and on the perfect cell, with the atoms held. Those are the states that were stable in r²SCAN or might become so, and the hybrid hasn't tested any other charge. The valence-band top is the perfect cell's highest level, moved by r²SCAN's step from its k-point to the true top, and the gap of 4.6 eV is HSE06's by our DFT code. These values leave out spin–orbit coupling, which hardly changes the ground state's gap.", "As the Fermi level rises through the gap, the defect's charge goes from 0 to −1. (0/−1) lies 1.25 eV above the valence-band top and 3.34 eV below the conduction-band bottom. No positive state was found to be stable in the gap (but no starting structure put a second hole into the first one's distortion).", "Counting from the valence-band top, the study from r²SCAN's energies, in the same gap, has (0/−1) at 1.86 eV. That study's energy at a charge of 0 isn't plain r²SCAN's, whose self-interaction tends to spread a carrier. The trapped hole's energy is taken from its orbital, as calculated in the same structure without that carrier.", "At a charge of −1, it has 6 O at 1.94 Å, where Sn had 6 O at 2.07 Å. At a charge of 0, with one unpaired electron and 92% of the atoms' spin on two O, it has 6 O at 1.88 to 1.98 Å, where Sn had 6 O at 2.07 Å.", "At a charge of 0, HSE06 leaves a force of 0.8 eV/Å, net of any in the perfect cell, on an atom, so that state might gain up to some tenths of an eV by relaxing. With self-interaction taken out, the study in r²SCAN traps a hole 1.86 eV from the valence-band top, at a charge of 0. Methods can differ by half an eV or more on such a carrier, even on one structure.", "At a charge of +1, r²SCAN's own state would be stable. It is left out, since this method can't put a further hole's energy on the same footing as the trapped first one's, so the defect may well turn positive.", "HSE06 often makes so wide a gap too narrow, by a few tenths of an eV or, in the widest, by over 2 eV, so levels may lie further from one edge or both than is given, and one just inside the true gap may be missed."]}, "run_times": {"this_property": ["Our DFT code, r²SCAN single point (9 atoms, 81 k-points): 8 s on 4 vCPUs (AMD EPYC).", "Our DFT code, HSE06 single point with band energies (9 atoms, 4×4×4 k-mesh, bands at 1 k-point): 14 s on 16 vCPUs (Intel Xeon).", "Our DFT code, r²SCAN single point with band energies (9 atoms, 6×6×6 k-mesh, bands at 4 k-points): 16 s on 4 vCPUs (Intel Xeon Platinum 8259CL).", "Our DFT code, r²SCAN DFPT Γ-point phonons, permittivity and Born charges with their ground state (9 atoms, 81 k-points, further k-points of its own for the field's response): 53 s on 4 vCPUs (Intel Xeon 6975P-C).", "pydefect, finite-size charge corrections, 28 runs: 2 to 3 s each on 4 vCPUs (AMD EPYC), summing to 71 s.", "Its runs, timed or not, include those on the perfect crystal, and the semilocal search for the defect's structures."]}}